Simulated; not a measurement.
{"formula": "Cu2BeSnS4", "space_group": "I-42m", "property": "surface energy and band edges", "of": {"face": "(1 1 2)", "terminations": ["S, with 2 S at 0.15 Å, S at 0.31 Å and Cu2BeSn at 0.92 Å beneath it as cut", "Cu2BeSn, with S at 0.60 Å beneath it as cut"]}, "method": {"name": "r²SCAN on a slab", "program": "dft"}, "notes": ["The cut breaks 4.2 Cu–S (2.29 Å), 2.1 Be–S (2.13 Å) and 2.1 Sn–S (2.44 Å) bonds per nm², for the two new faces together.", "The slab's two sides differ, so its energy and stress are their means, and any pair of numbers is in the order of the terminations.", "The slab is bare and stoichiometric. A learned potential (PET-OMat) chose its cut.", "The values leave out spin–orbit coupling.", "The remaining notes are on the crystal's structure and ground state.", "r²SCAN puts Cu's and Ag's filled d levels too high, so such a compound's gap is typically 0.6 to 1.1 eV too narrow, and can close."], "caution": "Some of these results are doubtful; see the notes after them.", "structure": {"cell": {"a": 5.23, "c": 10.712}, "sites": [["Cu", "4d", 0, 0.5, 0.25], ["Be", "2a", 0, 0, 0], ["Sn", "2b", 0, 0, 0.5], ["S", "8i", 0.2243, 0.2243, 0.1255]], "relaxed_in": "r²SCAN", "starting_structure": "a calculated one, made by putting other elements into a structure from the Materials Project or the Crystallography Open Database and relaxing it with the learned potential PET-OMat", "slab": {"atoms": 48, "thickness_A": 18.3, "surface_cell": {"a": 6.51, "b": 7.4, "gamma": 90.0}}}, "values": {"mean_surface_energy_J_per_m2": null, "ionisation_energy_eV": null, "electron_affinity_eV": null}, "ground_state": {"method": "r²SCAN", "program": "dft", "energy_above_hull_meV_per_atom": 26, "magnetic_order": "none"}, "notes_on_the_results": {"notes": ["As cut, the slab seems to have an electric field inside, from a polar cut or from charge that passes between its sides, and it wasn't relaxed. Another termination of this face needn't have one. Such a field tilts a slab's levels, and makes its energy depend on its thickness. So its figures are unreliable, and none is given as a value."], "on_the_method": {"known_error": "None applies, since it gives no value."}}, "run_times": {"this_property": ["The learned potential PET-OMat, first guess at the structure, which DFT may not use (8 atoms): 8 s on 4 vCPUs (AMD EPYC).", "The learned potential PET-OMat, screening and relaxations of candidate slabs, 5 runs (at most 128 atoms): from 56 s (1 face) to 3.9 min (13 faces) on 16 vCPUs (Intel Xeon), summing to 8.4 min.", "r²SCAN single point, 18 runs: from 31 s (40 atoms, 25 k-points, cell with vacuum) to 8.2 min (96 atoms, 36 k-points, cell with vacuum) on 16 vCPUs (AMD EPYC), summing to 41 min.", "r²SCAN single point, 11 runs: from 18 s (8 atoms, 250 k-points) to 2.6 min (8 atoms, 1,452 k-points) on 4 vCPUs (AMD EPYC), summing to 9.9 min.", "r²SCAN relaxation in a fixed cell, 5 runs (cell with vacuum): from 17 s (24 atoms, 25 k-points, 5 steps) to 5.1 min (96 atoms, 16 k-points, 6 steps) on 16 vCPUs (AMD EPYC), summing to 11 min.", "r²SCAN single point with band energies (32 atoms, 36 k-points, bands at 28 k-points, cell with vacuum): 54 s on 16 vCPUs (AMD EPYC).", "r²SCAN single point with band energies, 2 runs (8 atoms, bands at 1 k-point): 9 s (5×5×5 k-mesh) and 9 s (147 k-points) on 4 vCPUs (AMD EPYC).", "HSE06 single point with band energies (8 atoms, 5×5×5 k-mesh, bands at 1 k-point): 19 s on 16 vCPUs (AMD EPYC).", "HSE06 single point (24 atoms, 16 k-points, cell with vacuum): 6.2 min on 16 vCPUs (AMD EPYC).", "HSE06 single point (64 atoms, 6 k-points, cell with vacuum): 65 min on 32 vCPUs (AMD EPYC).", "Together these used 53 vCPU-hours.", "These runs were for 7 cuts of its faces together."]}}